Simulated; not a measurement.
{"formula": "Ba8PdAg2Au", "space_group": "P2/m", "property": "Bader charges", "method": {"name": "r²SCAN, with Bader's analysis of the density", "program": "our DFT code", "known_error": "In our tests on over 100 crystals, our DFT code's and VASP's mean charges of an element differed by 0.01 e in the median, and by about 0.3 e at most, in perchlorates, where our DFT code's match a calculation with all the electrons."}, "notes": ["A Bader charge is not an oxidation state: in a salt it's usually smaller, and in an alloy it also counts how the atoms share the space.", "Our own script averages the atoms' charges, and gives any maximum of the density on a bond between two like atoms of a non-metal or metalloid to those atoms.", "Electrons between the atoms, as in an electride, count as an atom's unless the density has a maximum there.", "The values leave out spin–orbit coupling."], "structure": {"cell": {"a": 7.731, "b": 9.671, "c": 7.935, "beta": 90.05}, "sites": [["Ba", "2m", 0.2624, 0, 0.6884], ["Ba", "2n", 0.2705, 0.5, 0.681], ["Ba", "4o", 0.2187, 0.243, 0.1723], ["Pd", "1a", 0, 0, 0], ["Ag", "2l", 0.5, 0.2466, 0.5], ["Au", "1b", 0, 0.5, 0]], "relaxed_in": "r²SCAN", "starting_structure": "a calculated one from the Alexandria database"}, "values": {"mean_charges_e": {"Ba": 0.89, "Pd": -1.89, "Ag": -1.68, "Au": -1.85}, "mean_basin_volumes_Å3": {"Ba": 46.3, "Pd": 50.8, "Ag": 57.7, "Au": 56.9}}, "ground_state": {"method": "r²SCAN", "program": "our DFT code", "energy_above_hull_meV_per_atom": 29, "magnetic_order": "none"}, "run_times": {"this_property": ["Our DFT code, r²SCAN single point with Bader charges (12 atoms, 150 k-points): 32 s on 16 vCPUs (AMD EPYC)."]}}